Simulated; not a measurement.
{"formula": "Co4NiPt3", "space_group": "Immm", "property": "magnetic ground state among collinear orders", "method": {"name": "r²SCAN", "program": "dft", "known_error": "On metals of V to Ni other than oxides and halides in our tests, it told rightly whether a magnet has a net moment or is an antiferromagnet in 82 of 96, made strong magnets' net moments 14% too large on average, and gave moments to 13 of 22 that have no magnetic order. Its competing phases and elements may have used any of our builds. Put on one zero, their energies agreed within 0.13 meV per atom in nine of ten, but about one magnetic run in fifty ended in another state."}, "notes": ["The moments are spins alone, and a site's is that within a sphere whose radius is about 0.4 of its atom's shortest bond.", "A label such as Co1 counts that element's sites, in the structure's order.", "The values with spin–orbit coupling rest on a further run, with no atom moved and the spins started along c. All the others leave it out.", "Moments that are too large can reverse the polarisation's sign, as they do in iron.", "r²SCAN puts the magnetic metals Cr, Fe and Co too low in energy beside many of their compounds, so one that has been made can seem unstable, most of all where that element is among its competing phases.", "In our tests r²SCAN made most magnetic metals' net moments too large, a few by over half. A weak moment can be several times too large, and even a large one may not be real."], "caution": "Some of these results are doubtful; see the notes after them.", "values": {"magnetic_order": "ferromagnetic", "kind_of_order_is_decided_in_this_method": true, "net_moment_μB_per_formula_unit": 9.71, "magnetisation_T": 1.12, "site_moments_μB": {"Co1": 2.07, "Co2": 2.12, "Ni": 0.91, "Pt1": 0.36, "Pt2": 0.34}, "spin_polarisation_at_fermi_level_percent": -70, "with_spin_orbit": {"sizes_of_spin_moments_μB": {"Co": 2.08, "Ni": 0.88, "Pt": 0.34}, "net_spin_moment_μB_per_formula_unit": 9.59}, "without_it_on_the_same_k_points": {"sizes_of_spin_moments_μB": {"Co": 2.09, "Ni": 0.9, "Pt": 0.34}, "net_spin_moment_μB_per_formula_unit": 9.63}, "list_of_orders": [{"order": "parallel spins", "energy_meV_per_magnetic_atom": 0}, {"order": "spins opposed in none of the Co1–Co2 pairs at 2.48 Å, none at 2.53 Å, half of the Co2–Ni pairs at 2.75 Å and all of the Co2–Co2 pairs at 3.99 Å (0.3 μB on Ni)", "energy_meV_per_magnetic_atom": 50}, {"order": "spins opposed in none of the Co1–Co2 pairs at 2.48 Å, half at 2.53 Å, half of the Co2–Ni pairs at 2.75 Å and all of the Co2–Co2 pairs at 3.99 Å (0.6 μB on Ni)", "energy_meV_per_magnetic_atom": 154}, {"order": "spins opposed in all of the Co1–Co2 pairs at 2.48 Å, half at 2.53 Å, half of the Co2–Ni pairs at 2.75 Å and all of the Co2–Co2 pairs at 3.99 Å (0.5 μB on Ni)", "energy_meV_per_magnetic_atom": 220}]}, "structure": {"cell": {"a": 3.647, "b": 3.788, "c": 14.681}, "sites": [["Co", "4i", 0, 0, 0.2505], ["Co", "4j", 0.5, 0, 0.3644], ["Ni", "2a", 0, 0, 0], ["Pt", "2c", 0.5, 0.5, 0], ["Pt", "4j", 0.5, 0, 0.1287]], "relaxed_in": "r²SCAN", "starting_structure": "a calculated one from the Alexandria database"}, "ground_state": {"method": "r²SCAN", "program": "dft", "energy_above_hull_meV_per_atom": 20}, "notes_on_the_results": {"notes": ["By their coarse meshes of k-points, the list's energies can be several meV off.", "The polarisation is averaged over about 0.1 eV, and is negative since it favours the minority spin.", "This is the lowest state found from 25 collinear starts. The list's distances and energies, per Co or Ni atom, are from rougher runs with fewer k-points, on the structure relaxed from parallel spins. With the two compared states relaxed and with the full k-points, the best other state lies 47 meV per Co or Ni atom higher. The list leaves out further states, from +156 up."]}}